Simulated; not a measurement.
{"material": "amorphous Ge₄₂Se₅₈", "family": "selector and phase-change alloys", "design": {"base": "Se", "second": "Ge", "second_percent": 42, "third": null, "third_percent": 0, "fourth": null, "fourth_percent": 0}, "nominal_atomic_percent": {"Ge": 42.0, "Se": 58.0}, "method": "One cell of this glass, which learned potentials quenched from the melt and DFT then relaxed. One cell's values scatter about the glass's. The melts were cooled under a load, which was chosen to bring six trial glasses near their measured densities. So fast a quench leaves more disorder than a real glass has, and the composition may really crystallise or unmix. VASP then calculated the cells in r²SCAN+rVV10 at one k-point, without spin. A cell counts as relaxed if no force is over 0.15 eV/Å. A learned potential proposes how the ions follow a strain or a field, and directions in which it slides are pinned. That can leave one cell's modulus a fifth too high. The moduli are Voigt's averages, an upper bound. Neighbours are counted within 0.4 Å of the sum of their covalent radii but not across four-membered rings, and their means are over the atoms. The mean bond length averages each kind of bond's median. The formation energy is from the elements' crystals and molecules, whose runs had their own cutoff and k-meshes, with no correction. The electrons' responses are plain r²SCAN's. The spectrum is of independent electrons on a finer mesh, with the empty bands raised by HSE06's shift. Tauc's line is fitted where α is 100,000 to 400,000 per cm. The index is at 1550 nm, from that spectrum alone. The index leaves out the defects' absorption, below the Tauc gap or under 0.25 eV in r²SCAN. A nearly gapless cell's index can be a fifth from the others'.", "check_against_measurements": {"summary": "Against measurements on chalcogenide films and glasses, this method's mean error, and its root-mean-square error in a change, were: density 3% low and 4% (32 cases, and 1 with no value); Young's modulus 14% low and 20% (32 cases); index 7% high and 11% (18 cases); dielectric constant κ 4% high and 24% (8 cases, and 2 with no value); Tauc gap 22% low and 29% (27 cases). Over amorphous materials of all sorts, they were 1% high and 2% for 50 bond lengths, and 1% high and 13% for 53 coordination numbers. Between like materials the Tauc gap did no better than predicting no change. There were too few cases to judge dielectric constant κ. No formation energy or thermal conductivity was compared.", "properties": {"density": {"bar": "met", "least_change_taken_as_resolved": "10%"}, "Young's modulus": {"bar": "missed, with an error in a change of 20%, against a bar of 13% and 44% for predicting no change", "least_change_taken_as_resolved": "22%"}, "refractive index": {"bar": "missed, with an error in a change of 11%, against a bar of 3.5% and 22% for predicting no change", "least_change_taken_as_resolved": "13%"}, "mean bond length": {"bar": "missed, with an error in a change of 2.7% among films, against a bar of 2% and 22% for predicting no change", "least_change_taken_as_resolved": "4%"}, "mean coordination number": {"bar": "missed, with an error in a change of 13% (15% among films), against a bar of 10% and 69% for predicting no change", "least_change_taken_as_resolved": "17%"}}, "failed": {"Tauc gap, between like materials": "an error in a change of 29%, against a bar of 9% and 24% for predicting no change"}}, "atoms_in_the_cell": {"Ge": 42, "Se": 58}, "density_g_per_cm3": 4.583, "youngs_modulus_gpa": 22.722, "mean_coordination": 2.8, "mean_bond_length_angstrom": 2.459, "formation_energy_ev_per_atom": -0.169, "static_dielectric_constant": 16.173, "refractive_index": 2.98, "tauc_gap_ev": 1.203, "bulk_modulus_gpa": 18.323, "shear_modulus_gpa": 8.784, "electronic_dielectric_constant": 8.39, "hse06_gap_between_levels_at_gamma_ev": 1.351, "failures": [], "structure_from_the_learned_potential": {"cubic_cell_side_angstrom": 14.023, "positions_angstrom": {"Ge": [[6.96, 13.751, 3.659], [11.872, 12.72, 10.718], [12.98, 2.822, 6.312], [5.46, 11.745, 12.317], [8.049, 9.573, 10.605], [0.302, 0.224, 1.601], [4.851, 8.378, 12.678], [4.726, 11.547, 6.486], [1.644, 9.729, 6.431], [8.932, 5.993, 10.379], [11.689, 4.959, 3.215], [4.07, 13.996, 9.307], [5.416, 4.555, 5.595], [10.041, 12.788, 0.745], [3.986, 1.219, 13.004], [6.103, 1.811, 1.954], [8.267, 13.214, 10.415], [7.71, 2.895, 12.571], [10.589, 0.831, 8.046], [3.119, 4.398, 12.819], [11.104, 1.352, 3.827], [3.144, 4.889, 2.702], [6.493, 13.782, 8.786], [13.963, 0.38, 8.355], [1.874, 6.865, 11.123], [6.764, 3.443, 8.792], [1.509, 7.267, 0.361], [9.678, 8.895, 3.167], [8.1, 7.195, 5.56], [13.352, 8.853, 9.229], [11.111, 8.193, 12.157], [11.89, 9.238, 5.787], [6.996, 5.667, 2.606], [3.849, 2.397, 2.973], [0.886, 7.686, 3.594], [3.402, 12.629, 2.456], [11.283, 2.019, 0.378], [13.988, 1.722, 12.021], [9.685, 12.195, 3.991], [0.947, 10.551, 2.757], [10.06, 5.344, 13.859], [2.077, 1.646, 6.766]], "Se": [[0.521, 6.783, 9.178], [5.289, 5.107, 7.871], [5.901, 2.805, 10.855], [8.997, 9.176, 12.721], [7.715, 4.672, 4.876], [9.492, 10.28, 5.354], [0.994, 3.922, 6.453], [13.036, 0.697, 5.323], [0.781, 5.477, 2.748], [4.502, 2.392, 5.293], [11.654, 12.682, 2.803], [2.247, 0.646, 3.469], [2.39, 8.886, 12.308], [3.02, 12.834, 7.5], [1.67, 1.558, 13.944], [11.296, 8.657, 8.12], [0.96, 11.529, 4.955], [9.026, 4.202, 8.865], [7.116, 1.561, 7.374], [7.29, 8.079, 3.322], [13.178, 8.982, 2.593], [5.808, 3.368, 0.056], [7.78, 7.684, 9.202], [8.885, 13.979, 5.263], [12.447, 0.225, 13.406], [5.349, 11.854, 4.229], [11.009, 3.779, 5.373], [3.026, 2.06, 9.121], [5.682, 10.028, 10.628], [0.745, 7.569, 5.958], [3.824, 6.111, 0.651], [5.03, 10.441, 0.169], [12.059, 12.775, 8.156], [4.224, 6.229, 4.399], [3.979, 9.294, 6.583], [2.746, 8.962, 2.794], [9.342, 4.626, 1.98], [11.401, 7.253, 0.306], [1.069, 11.896, 0.834], [6.788, 11.772, 7.57], [11.234, 6.332, 10.691], [0.316, 13.632, 10.702], [7.418, 13.092, 12.62], [12.462, 2.449, 8.686], [8.086, 11.885, 2.233], [3.495, 12.893, 11.465], [3.894, 5.736, 10.865], [12.91, 9.606, 11.517], [10.56, 7.175, 4.804], [9.255, 1.11, 1.136], [0.853, 10.545, 8.545], [12.684, 2.749, 2.146], [11.27, 3.673, 12.707], [0.709, 5.482, 12.684], [7.967, 5.6, 12.583], [5.015, 13.834, 0.872], [10.005, 0.775, 10.564], [9.354, 11.241, 9.538]]}}, "structure_relaxed_by_dft": {"cubic_cell_side_angstrom": 14.035, "positions_angstrom": {"Ge": [[6.472, 13.367, 3.473], [11.927, 12.717, 10.63], [13.175, 2.842, 6.253], [5.502, 11.915, 12.352], [8.041, 9.598, 10.595], [0.338, 13.983, 1.168], [4.932, 8.477, 12.598], [4.769, 11.344, 6.497], [1.615, 9.675, 6.812], [8.922, 6.022, 10.454], [11.8, 4.968, 3.218], [4.172, 13.957, 9.219], [5.434, 4.495, 5.642], [9.967, 12.811, 0.746], [3.751, 1.348, 12.787], [6.011, 1.747, 1.832], [8.372, 13.213, 10.317], [7.721, 2.856, 12.544], [10.771, 0.747, 7.783], [3.135, 4.498, 13.111], [11.116, 1.294, 3.882], [3.079, 4.959, 2.825], [6.582, 13.772, 8.708], [0.076, 0.293, 8.262], [1.872, 6.839, 11.282], [6.84, 3.415, 8.815], [1.568, 7.525, 0.522], [9.819, 8.953, 3.072], [8.129, 7.345, 5.445], [13.367, 8.814, 9.481], [11.036, 8.205, 12.322], [12.097, 9.252, 5.795], [7.027, 5.549, 2.657], [3.781, 2.376, 2.884], [0.782, 7.897, 3.719], [3.106, 12.523, 1.849], [11.241, 1.996, 0.431], [13.872, 1.814, 11.935], [9.443, 12.216, 3.943], [0.983, 10.971, 3.044], [9.969, 5.33, 13.98], [2.254, 1.572, 6.588]], "Se": [[0.464, 6.715, 9.374], [5.351, 5.059, 7.915], [5.889, 2.85, 10.855], [8.866, 9.152, 12.767], [7.751, 4.703, 4.982], [9.49, 10.274, 5.277], [1.222, 3.872, 6.345], [13.11, 0.68, 5.303], [0.706, 5.663, 2.824], [4.59, 2.298, 5.217], [11.529, 12.79, 2.948], [2.228, 0.581, 3.211], [2.443, 8.932, 12.317], [3.1, 12.741, 7.474], [1.516, 1.811, 13.894], [11.419, 8.719, 8.194], [0.825, 11.444, 5.514], [9.094, 4.194, 8.996], [7.305, 1.603, 7.359], [7.399, 8.002, 3.103], [13.125, 9.212, 2.739], [5.844, 3.444, 0.045], [7.732, 7.672, 9.246], [8.417, 14.007, 4.988], [12.352, 0.247, 13.303], [5.294, 11.26, 4.227], [11.299, 4.057, 5.513], [3.096, 2.0, 8.969], [5.703, 10.196, 10.606], [0.525, 7.626, 6.1], [3.845, 6.307, 0.854], [5.106, 10.492, 0.125], [12.179, 12.675, 8.081], [4.171, 6.204, 4.602], [3.944, 9.133, 6.926], [2.697, 9.084, 3.073], [9.325, 4.495, 2.065], [11.276, 7.259, 0.466], [1.518, 12.192, 14.004], [6.868, 11.755, 7.491], [11.212, 6.391, 10.813], [0.338, 13.717, 10.685], [7.527, 13.199, 12.553], [12.608, 2.382, 8.592], [7.992, 11.731, 2.073], [3.51, 12.993, 11.42], [3.832, 5.619, 10.98], [12.891, 9.56, 11.77], [10.622, 7.209, 4.717], [9.182, 1.104, 1.182], [0.998, 10.42, 9.024], [12.681, 2.576, 2.247], [11.252, 3.715, 12.825], [0.701, 5.619, 12.955], [7.916, 5.58, 12.635], [4.841, 13.964, 0.546], [10.146, 0.751, 10.366], [9.458, 11.186, 9.54]]}}, "run_times": ["melt and quench on a learned NEP in LAMMPS, and an anneal on PET-MAD-S 1.6, 6 runs (100 atoms): 879 to 1,271 s each on 4 vCPUs (AMD EPYC).", "r²SCAN+rVV10 relaxation in VASP, 6 runs (100 atoms): 599 to 1,491 s each on 16 vCPUs (AMD EPYC, Intel Xeon).", "r²SCAN response to a field in VASP, 4 runs (100 atoms): 952 to 1,137 s each on 16 vCPUs (Intel Xeon).", "r²SCAN+rVV10 force constants in VASP, 4 runs (100 atoms): 426 to 960 s each on 16 vCPUs (AMD EPYC, Intel Xeon).", "r²SCAN+rVV10 elastic constants in VASP, 6 runs (100 atoms): 595 to 1,159 s each on 16 vCPUs (AMD EPYC, Intel Xeon).", "HSE06 levels in VASP, 4 runs (100 atoms): 144 to 221 s each on 16 vCPUs (AMD EPYC, Intel Xeon).", "r²SCAN optical spectrum in VASP, 4 runs (100 atoms): 330 to 411 s each on 16 vCPUs (Intel Xeon)."]}